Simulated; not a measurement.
{"formula": "GaS", "space_group": "R-3m", "property": "point defect", "of": {"defect": "S vacancy"}, "method": {"name": "HSE06 supercell at one k-point, with the atoms held where r²SCAN+rVV10 left them after a search in PBEsol, and corrected for its size", "program": "VASP 6.6.1, with our DFT code for the band gap and the permittivities, and pydefect 0.10.1 for the correction", "known_error": "Seven anion vacancies' levels were 0.5 eV from measured ones on average."}, "notes": ["Charges from +2 to −4 were calculated, in a supercell of 48 atoms whose images lie 10.8 Å apart. There, at one mean-value k-point, away from Γ, VASP relaxed 22 defect structures with PBEsol, and then, with r²SCAN+rVV10, the best at each charge that the defect held. A relaxation stops, often at its first step in the second functional, once it is predicted to gain under 4 meV more in the first or 8 meV in the second, and that gain is counted. One that runs out of steps may have up to 50 meV left. The size correction (after Kumagai and Oba) uses a static permittivity of 5.4 to 9.5 by axis.", "The remaining notes are on the crystal's structure and ground state.", "A real form can lie above another if it is made at high pressure or temperature. DFT can also misrank two forms, as r²SCAN puts rutile above anatase, and hcp Co above bcc.", "The gap in r²SCAN+rVV10 is typically 20 to 30% too narrow, by our tests."], "caution": "Some of these results are doubtful; see the notes after them.", "values": {"host_band_gap_eV": 2.42, "stable_charges": [0, -1, -2], "transition_levels": [{"charges": "0/-1", "above_valence_band_eV": 1.62, "below_conduction_band_eV": 0.79}, {"charges": "-1/-2", "above_valence_band_eV": 1.8, "below_conduction_band_eV": 0.62}]}, "structure": {"cell": {"a": 3.588, "c": 23.256}, "sites": [["Ga", "6c", 0, 0, 0.0523], ["S", "6c", 0, 0, 0.2351]], "relaxed_in": "r²SCAN+rVV10", "starting_structure": "a calculated one from the Materials Project"}, "ground_state": {"method": "r²SCAN+rVV10", "program": "our DFT code", "energy_above_hull_meV_per_atom": 6, "magnetic_order": "none"}, "notes_on_the_results": {"notes": ["VASP then ran HSE06 on five of the defect's structures and on the perfect cell, with the atoms held. Those are the states that were stable in r²SCAN or might become so, and the hybrid hasn't tested any other charge. The valence-band top is the perfect cell's highest level, moved by r²SCAN's step from its k-point to the true top, and the gap of 2.4 eV is HSE06's by our DFT code.", "A carrier is widely spread in the hybrid. In so small a cell its exchange with itself and the size correction then make its level too deep, so that isn't settled.", "A charge of +1 or +2 isn't counted, since its last carriers are probably the band's own, which only so small a cell holds near the defect.", "As the Fermi level rises through the gap, the defect's charge seems to go from +2 to +1, then 0, then −1, then −2. (+2/+1) isn't settled, and came out 0.06 eV above the valence-band top and 2.35 eV below the conduction-band bottom. (+1/0) isn't settled, and came out 0.10 eV above the valence-band top and 2.31 eV below the conduction-band bottom. (0/−1) lies 1.62 eV above the valence-band top and 0.79 eV below the conduction-band bottom. (−1/−2) lies 1.80 eV above the valence-band top and 0.62 eV below the conduction-band bottom.", "Counting from the valence-band top, the study from r²SCAN+rVV10's energies, in the same gap, has (0/−1) at 1.48 eV; (−1/−2) at 1.72 eV.", "At a charge of 0, its 3 nearest Ga (at first 2.33 Å away) move about 0.2 Å inwards. At a charge of −1, with one unpaired electron and 44% of the atoms' spin on two Ga, its 3 nearest Ga (at first 2.33 Å away) move by 0.2 to 0.6 Å inwards. At a charge of +1, with one unpaired electron, its 3 nearest Ga (at first 2.33 Å away) move about 0.15 Å inwards. At a charge of −2, its 3 nearest Ga (at first 2.33 Å away) move by 0.2 to 0.8 Å inwards. At a charge of +2, its 3 nearest Ga (at first 2.33 Å away) move about 0.35 Å outwards.", "At a charge of +1 a carrier has a wide orbital, which in so small a cell gains up to 0.13 eV too much by exchange with itself, so it may be bound that much less.", "That near the valence-band top, and at so high a charge, (+2/+1) may not lie in the gap at all, given the error of the correction for the cell's size.", "The charge −1 is stable by only 0.09 eV, which is within this method's error, so it may not be stable at all. HSE06 often makes so wide a gap too narrow, by a few tenths of an eV or, in the widest, by over 2 eV, so levels may lie further from one edge or both than is given, and one just inside the true gap may be missed.", "The remaining notes are on the crystal's structure and ground state.", "The crystal lies 6 meV per atom above another structure of this formula, a measured one (COD 9008966) in space group P6_3/mmc."]}, "run_times": {"this_property": ["Our DFT code, r²SCAN single point, 2 runs (4 atoms): 3 s (100 k-points) and 9 s (512 k-points) on 4 vCPUs (Intel Xeon).", "Our DFT code, r²SCAN single point with band energies, 3 runs (4 atoms): from 3 s (100 k-points, bands at 25 k-points) to 5 s (100 k-points, bands at 94 k-points) on 4 vCPUs, summing to 11 s.", "Our DFT code, HSE06 single point with band energies (4 atoms, 100 k-points, bands at 2 k-points): 8 s on 16 vCPUs (AMD EPYC).", "Our DFT code, r²SCAN DFPT Γ-point phonons, permittivity and Born charges with their ground state (4 atoms, 242 k-points, 512-point k-mesh for the density and further k-points of its own for the field's response): 44 s on 4 vCPUs (Intel Xeon 6975P-C).", "pydefect, finite-size charge corrections, 28 runs: 1 to 4 s each on 4 vCPUs (AMD EPYC), summing to 59 s.", "Its runs, timed or not, include those on the perfect crystal, and the semilocal search for the defect's structures."]}}